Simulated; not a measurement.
{"material": "amorphous SiO₂/largely crystalline HfO₂ with an oxide layer of Ac, at 10.9×10¹⁴ cations/cm²", "family": "thinner and thicker dipole layers between amorphous silica and largely crystalline hafnia", "design": {"dopant": "Ac", "codopant": null, "share": 50, "cations": 12}, "added_cations_1e14_per_cm2": {"Ac": 10.88}, "method": "Learned potentials made this structure. NEP89 quenched the two films, and PET-MAD relaxed them, and then, with every mass set to 25 u, melted the middle of the stack at 5000 K, held it at 3200 K for 4.5 ps, cooled it to 1400 K in 9 ps and then to 100 K, and relaxed it. r²SCAN at 500 eV (PAW, Γ point, dipole correction) then relaxed it for up to 12 steps, towards 0.12 eV/Å. Atoms tagged 0 stayed where the potentials put them, and those tagged 2 moved as one body. The undoped stacks' and crystalline oxides' values were calculated beforehand in the DFT code, with the same PAW files. A threshold shift is the vacuum step of a blank, which is the same stack with a layer of HfO₂, less this stack's. The blank's layer has as many cations as this one. What HSE06 adds to the blank is taken from a blank with eight. No cell was tested for whether bonds still join the silica to the hafnia.", "check_against_measurements": "At this dose the method failed its check. With La, Al and Y, mean shifts from the blank were 0.37 V off, where predicting no shift gives 0.29, though the three came out in the measured order. From the stack with no layer, which wasn't the check's zero, they were 0.20 V off. The measured values were interpolated or scaled from other doses, and the other elements and quantities are unchecked at this one. No measured shift was compared for Ac.", "limits": "There is no silicon channel, gate metal or fixed charge, and the layer was put at the interface by hand. The potentials have no explicit long-range electrostatics. PET-MAD's energies favour large dipoles more than r²SCAN's do, so it probably exaggerates differences between layers. The slab's free faces can set its gap. The melt's height is fixed by an assumed volume for each oxide, which the added thickness mostly repeats.", "note": "This is one small glass. Its step scatters from glass to glass by 0.6 to 1.2 V, depending on the layer, so only the mean of many is a prediction. A state's shares are as the DFT code divides it among the atoms, and another division would give other shares.", "zero_of_the_shifts": "The blank only adds HfO₂ to HfO₂, which should shift nothing, yet its vacuum step lies 0.41 ± 0.05 V from that of the stack with no layer, for an unknown cause. So the zero of these shifts is unsure by about that much, and those from the blank were mostly more negative than the measured ones.", "threshold_shift_of_all_cells_V": {"mean": -0.761, "standard_error": 0.081, "cells": 127, "mean_from_the_stack_with_no_layer": -0.349}, "r2SCAN": {"vacuum_step_hafnia_less_silica_eV": -1.559, "slab_gap_eV": 3.855, "highest_filled_state_shares": {"Si": 0.01, "O": 0.88, "Hf": 0.0, "Ac": 0.1}, "lowest_empty_state_shares": {"Si": 0.0, "O": 0.41, "Hf": 0.59, "Ac": 0.0}, "threshold_shift_V": -0.263, "largest_force_left_eV_per_angstrom": 0.1, "dopants": {"Ac": {"effective_coordination_number": 6.05, "oxygen_bond_angstrom": 2.56, "share_of_its_oxygens_on_Si": 0.38, "share_of_its_oxygens_on_Hf": 0.57}}, "Si_O_Si_bridges": 40, "oxygens_on_one_Si": 16, "O_O_bonds": 0}, "structure_from_the_learned_potentials": {"cell_angstrom": [10.5, 10.5, 31.0], "elements": "Si Si Si O O O O O Si O O O O O O O O O Si O Si O O O Si O O O O O Si O Si O O Si Si O Si Si Si O O O Si O O O Si O O Si O Si Si O O O O O O O O Si O O O Si Si O Si Si Hf O O Hf Hf O Hf O O O O O O Hf O Hf O Hf Hf O O Hf Hf O O O O Hf O O Hf O O O O Hf Hf Hf O Hf O O O O O Hf O O O O O Hf O Hf Hf O Hf O O O Hf O Hf O O O O O Hf O O O Ac O O O Ac Ac O O Ac O O O O O Ac O Ac O O Ac O O Ac O Ac Ac Ac O O Ac", "tags": "101000110010010110110100101010110101100011110110011011010001100101011000122122212221121222221212122211121121112211112121112121221111222221211121111111111111111111111111111111", "positions_angstrom": [[6.612, 8.384, 10.801], [5.356, 6.507, 5.676], [5.203, 2.442, 8.893], [4.18, 5.397, 5.515], [1.628, 4.806, 5.443], [1.114, 8.47, 7.61], [4.856, 4.152, 9.097], [8.99, 6.55, 13.122], [8.049, 5.33, 5.888], [6.78, 2.412, 8.341], [8.217, 4.353, 11.793], [6.089, 2.103, 5.824], [2.906, 4.525, 7.739], [6.645, 5.282, 13.528], [0.042, 10.028, 5.812], [0.272, 4.442, 11.178], [9.606, 2.106, 15.034], [6.75, 5.894, 5.083], [3.579, 5.252, 8.936], [7.945, 9.254, 10.425], [1.043, 8.726, 6.018], [5.574, 8.107, 9.585], [2.514, 9.02, 5.459], [9.442, 9.755, 8.144], [0.063, 1.784, 9.33], [4.476, 9.098, 7.362], [5.879, 9.392, 11.919], [7.927, 3.803, 6.396], [2.457, 3.139, 12.176], [8.487, 1.21, 6.593], [9.275, 4.161, 10.555], [1.467, 2.416, 9.942], [0.017, 8.71, 8.768], [3.222, 8.435, 15.275], [3.513, 2.834, 5.802], [1.754, 3.775, 10.882], [8.85, 10.362, 11.269], [0.571, 7.324, 5.357], [4.574, 1.642, 6.176], [4.758, 7.742, 8.196], [7.743, 5.835, 12.425], [7.697, 0.892, 11.901], [4.776, 1.76, 10.272], [5.225, 1.271, 12.974], [0.358, 5.767, 5.796], [9.946, 0.695, 10.392], [0.81, 9.042, 10.131], [5.62, 6.753, 7.259], [9.351, 6.058, 8.322], [2.606, 5.024, 10.247], [8.722, 5.222, 9.519], [4.083, 9.208, 5.781], [7.015, 6.941, 11.458], [5.586, 6.206, 14.481], [9.804, 0.37, 7.015], [9.721, 7.368, 9.171], [4.896, 7.964, 5.057], [0.142, 5.61, 7.417], [4.504, 1.344, 7.78], [2.12, 6.48, 13.776], [4.777, 5.046, 15.29], [0.369, 1.413, 7.72], [4.37, 0.25, 5.358], [10.156, 3.1, 16.228], [9.456, 5.36, 5.061], [4.624, 7.005, 13.439], [3.315, 7.041, 8.362], [3.2, 7.73, 13.793], [6.427, 0.234, 12.715], [8.207, 6.273, 7.208], [3.06, 4.377, 6.116], [7.349, 2.369, 6.805], [6.295, 7.726, 19.103], [9.97, 5.174, 25.887], [6.473, 7.981, 25.942], [4.755, 10.221, 21.733], [1.223, 9.132, 25.511], [9.972, 10.424, 25.888], [8.22, 3.881, 25.516], [3.092, 9.178, 21.474], [1.222, 7.662, 24.121], [1.22, 5.138, 23.929], [2.97, 5.174, 25.883], [10.356, 1.176, 22.128], [9.313, 7.184, 16.934], [2.972, 1.298, 24.413], [8.54, 4.793, 19.848], [8.224, 9.131, 25.516], [6.468, 2.731, 25.943], [6.471, 1.295, 24.418], [1.221, 3.882, 25.511], [8.219, 2.41, 24.129], [9.636, 3.562, 21.941], [2.972, 6.548, 24.413], [8.286, 5.031, 21.814], [4.73, 10.387, 23.93], [6.05, 9.073, 20.793], [2.972, 7.984, 25.938], [4.727, 5.138, 23.931], [4.722, 3.882, 25.513], [1.222, 2.708, 20.002], [2.693, 1.44, 22.29], [9.602, 8.921, 18.242], [8.222, 7.661, 24.127], [9.037, 10.252, 19.673], [6.733, 6.044, 17.974], [8.221, 5.135, 23.933], [4.884, 5.605, 21.687], [1.374, 10.354, 21.72], [2.66, 1.526, 18.999], [4.724, 7.662, 24.125], [9.969, 1.296, 24.415], [3.146, 6.513, 22.33], [4.256, 4.055, 20.455], [2.934, 3.301, 18.064], [6.455, 4.072, 21.854], [8.221, 10.386, 23.933], [8.725, 5.605, 18.049], [6.471, 5.172, 25.89], [0.297, 8.697, 21.643], [0.879, 3.992, 15.588], [2.974, 0.374, 17.402], [1.22, 10.387, 23.929], [1.874, 4.826, 19.139], [9.975, 7.983, 25.939], [1.223, 6.836, 21.715], [4.725, 9.132, 25.514], [1.219, 2.411, 24.122], [1.034, 3.081, 22.012], [4.848, 6.707, 19.987], [6.238, 1.15, 22.148], [1.46, 6.905, 19.796], [6.473, 6.545, 24.417], [4.722, 2.412, 24.123], [9.971, 6.547, 24.414], [6.472, 10.422, 25.892], [2.973, 10.424, 25.881], [9.762, 6.446, 22.274], [2.97, 2.734, 25.937], [5.336, 8.873, 17.872], [5.656, 2.583, 20.788], [1.503, 4.848, 21.202], [9.972, 2.733, 25.94], [1.501, 0.044, 19.728], [7.314, 2.683, 14.555], [6.728, 2.643, 19.206], [6.665, 6.557, 22.222], [9.511, 9.6, 12.516], [4.766, 10.381, 15.85], [5.091, 4.334, 17.709], [9.414, 2.899, 9.571], [4.309, 1.022, 20.131], [8.406, 8.482, 14.824], [2.792, 1.11, 14.499], [5.547, 2.306, 15.96], [6.42, 7.26, 15.31], [0.129, 2.093, 17.422], [0.299, 8.453, 14.656], [0.533, 7.723, 12.109], [8.777, 3.986, 16.66], [0.91, 0.053, 15.702], [6.938, 10.459, 14.243], [8.351, 7.649, 19.379], [1.171, 6.614, 16.096], [2.981, 5.97, 17.836], [0.98, 8.746, 17.531], [3.272, 0.648, 11.639], [2.78, 8.818, 12.65], [9.248, 2.109, 19.533], [8.406, 8.988, 21.719], [2.988, 8.479, 18.876], [0.241, 5.061, 18.136], [9.022, 9.946, 16.718], [2.964, 3.408, 14.521]]}, "structure_after_r2SCAN": {"cell_angstrom": [10.5, 10.5, 31.0], "elements": "Si Si Si O O O O O Si O O O O O O O O O Si O Si O O O Si O O O O O Si O Si O O Si Si O Si Si Si O O O Si O O O Si O O Si O Si Si O O O O O O O O Si O O O Si Si O Si Si Hf O O Hf Hf O Hf O O O O O O Hf O Hf O Hf Hf O O Hf Hf O O O O Hf O O Hf O O O O Hf Hf Hf O Hf O O O O O Hf O O O O O Hf O Hf Hf O Hf O O O Hf O Hf O O O O O Hf O O O Ac O O O Ac Ac O O Ac O O O O O Ac O Ac O O Ac O O Ac O Ac Ac Ac O O Ac", "tags": "101000110010010110110100101010110101100011110110011011010001100101011000122122212221121222221212122211121121112211112121112121221111222221211121111111111111111111111111111111", "positions_angstrom": [[6.677, 8.354, 10.726], [5.356, 6.507, 5.676], [5.206, 2.468, 8.895], [4.18, 5.397, 5.515], [1.628, 4.806, 5.443], [1.114, 8.47, 7.61], [4.886, 4.197, 9.044], [9.037, 6.505, 12.978], [8.049, 5.33, 5.888], [6.78, 2.412, 8.341], [8.215, 4.285, 11.732], [6.089, 2.103, 5.824], [2.906, 4.525, 7.739], [6.687, 5.276, 13.422], [0.042, 10.028, 5.812], [0.279, 4.47, 11.105], [9.63, 2.12, 14.732], [6.75, 5.894, 5.083], [3.592, 5.267, 8.927], [7.986, 9.235, 10.306], [1.043, 8.726, 6.018], [5.595, 8.099, 9.545], [2.514, 9.02, 5.459], [9.442, 9.755, 8.144], [0.1, 1.798, 9.315], [4.476, 9.098, 7.362], [5.983, 9.329, 11.87], [7.927, 3.803, 6.396], [2.471, 3.17, 12.133], [8.487, 1.21, 6.593], [9.286, 4.133, 10.507], [1.493, 2.466, 9.882], [0.017, 8.71, 8.768], [3.323, 8.422, 15.075], [3.513, 2.834, 5.802], [1.771, 3.798, 10.853], [8.887, 10.335, 11.177], [0.571, 7.324, 5.357], [4.574, 1.642, 6.176], [4.758, 7.742, 8.196], [7.776, 5.807, 12.314], [7.736, 0.89, 11.756], [4.806, 1.827, 10.277], [5.298, 1.223, 12.886], [0.358, 5.767, 5.796], [9.997, 0.709, 10.359], [0.835, 9.084, 10.082], [5.62, 6.753, 7.259], [9.351, 6.058, 8.322], [2.626, 5.054, 10.228], [8.712, 5.205, 9.489], [4.083, 9.208, 5.781], [7.067, 6.877, 11.301], [5.648, 6.268, 14.33], [9.804, 0.37, 7.015], [9.737, 7.358, 9.164], [4.896, 7.964, 5.057], [0.142, 5.61, 7.417], [4.504, 1.344, 7.78], [2.277, 6.428, 13.58], [4.821, 5.161, 15.164], [0.369, 1.413, 7.72], [4.37, 0.25, 5.358], [10.218, 3.074, 15.922], [9.456, 5.36, 5.061], [4.747, 7.04, 13.216], [3.315, 7.041, 8.362], [3.306, 7.716, 13.593], [6.499, 0.207, 12.603], [8.207, 6.273, 7.208], [3.06, 4.377, 6.116], [7.349, 2.369, 6.805], [6.452, 7.645, 18.828], [10.199, 5.021, 25.646], [6.702, 7.828, 25.701], [4.875, 10.134, 21.464], [1.452, 8.979, 25.27], [10.201, 10.271, 25.647], [8.449, 3.728, 25.275], [3.232, 9.028, 21.265], [1.451, 7.509, 23.88], [1.449, 4.984, 23.688], [3.199, 5.021, 25.642], [10.582, 1.094, 21.975], [9.463, 7.15, 16.738], [3.201, 1.145, 24.172], [8.645, 4.717, 19.597], [8.452, 8.978, 25.275], [6.697, 2.578, 25.702], [6.7, 1.142, 24.177], [1.45, 3.729, 25.27], [8.448, 2.257, 23.888], [9.806, 3.461, 21.67], [3.201, 6.395, 24.172], [8.478, 4.94, 21.544], [4.959, 10.234, 23.689], [6.156, 8.968, 20.551], [3.201, 7.831, 25.697], [4.956, 4.985, 23.69], [4.951, 3.729, 25.272], [1.392, 2.61, 19.802], [2.973, 1.239, 22.078], [9.755, 8.862, 18.041], [8.451, 7.508, 23.886], [9.246, 10.191, 19.507], [6.898, 6.009, 17.676], [8.45, 4.982, 23.692], [5.087, 5.475, 21.424], [1.538, 10.248, 21.46], [2.826, 1.465, 18.75], [4.953, 7.509, 23.884], [10.198, 1.143, 24.174], [3.36, 6.355, 22.102], [4.41, 3.902, 20.287], [3.048, 3.247, 17.83], [6.664, 3.954, 21.606], [8.45, 10.232, 23.692], [8.863, 5.551, 17.795], [6.7, 5.019, 25.649], [0.448, 8.612, 21.472], [0.919, 4.008, 15.333], [3.088, 0.338, 17.16], [1.449, 10.234, 23.688], [2.008, 4.773, 18.905], [10.204, 7.83, 25.698], [1.435, 6.779, 21.477], [4.954, 8.979, 25.272], [1.448, 2.258, 23.88], [1.187, 3.007, 21.769], [5.077, 6.533, 19.725], [6.415, 1.011, 21.922], [1.602, 6.861, 19.577], [6.702, 6.392, 24.176], [4.951, 2.259, 23.882], [10.2, 6.394, 24.173], [6.701, 10.269, 25.65], [3.202, 10.271, 25.64], [9.986, 6.314, 22.047], [3.198, 2.581, 25.696], [5.485, 8.835, 17.661], [5.835, 2.463, 20.562], [1.638, 4.78, 20.97], [10.201, 2.58, 25.699], [1.687, -0.018, 19.495], [7.359, 2.727, 14.247], [6.87, 2.537, 18.977], [6.876, 6.442, 22.005], [9.528, 9.547, 12.403], [4.908, 10.365, 15.608], [5.241, 4.289, 17.494], [9.432, 2.898, 9.497], [4.476, 0.921, 19.863], [8.524, 8.488, 14.648], [2.85, 1.036, 14.164], [5.51, 2.391, 15.698], [6.488, 7.353, 15.112], [0.244, 2.063, 17.1], [0.428, 8.372, 14.424], [0.615, 7.612, 11.997], [8.855, 3.939, 16.45], [1.042, -0.01, 15.476], [7.066, 10.485, 14.116], [8.48, 7.592, 19.184], [1.307, 6.57, 15.876], [3.105, 5.92, 17.644], [1.113, 8.722, 17.328], [3.225, 0.665, 11.661], [2.851, 8.783, 12.453], [9.396, 2.065, 19.166], [8.527, 8.89, 21.461], [3.153, 8.426, 18.594], [0.358, 4.989, 17.948], [9.151, 9.928, 16.586], [3.129, 3.398, 14.465]]}, "run_times": ["melt and quench of 2 cells with the learned potential PET-MAD, 64 runs (174 atoms): 2,699 to 5,147 s each on 4 vCPUs (AMD EPYC, Intel Xeon).", "r²SCAN relaxation, 128 runs (174 atoms): 419 to 4,135 s each on 16 vCPUs (AMD EPYC, Intel Xeon).", "a step, with no result as it stopped with an error, 8 runs: 7 to 9 s each on 16 vCPUs (AMD EPYC, Intel Xeon)."]}